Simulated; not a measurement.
{"formula": "Te2O5", "space_group": "P2_1", "property": "self-trapping of a carrier as a small polaron", "of": {"carrier": "electron"}, "method": {"name": "r²SCAN supercell at one k-point, searched from several distortions in PBEsol, with the carrier's self-interaction avoided by taking its energy from an orbital of the distorted, neutral cell and its forces from a run with a twentieth of it, and corrected for the cell's size", "program": "VASP 6.6.1, with our DFT code for the permittivities, and pydefect 0.10.1 for the correction", "known_error": "In 34 cases in oxides and halides, of which only three were free holes, it agreed with measurement on whether a carrier traps itself."}, "notes": ["The values leave out spin–orbit coupling.", "The remaining notes are on the crystal's structure and ground state.", "The gap in r²SCAN is typically 20 to 30% too narrow, by our tests."], "caution": "Some of these results are doubtful; see the notes after them.", "values": {"trapping_energy_eV": null}, "structure": {"cell": {"a": 5.411, "b": 4.73, "c": 8.029, "beta": 103.83}, "sites": [["Te", "2a", 0.1378, 0, 0.3785], ["Te", "2a", 0.2562, 0.3866, 0.0106], ["O", "2a", 0.0336, 0.6477, 0.0966], ["O", "2a", 0.1223, 0.3467, 0.4885], ["O", "2a", 0.1676, 0.5798, 0.7932], ["O", "2a", 0.333, 0.2078, 0.2238], ["O", "2a", 0.4692, 0.1464, 0.9085]], "relaxed_in": "r²SCAN", "starting_structure": "a measured one from the Crystallography Open Database"}, "ground_state": {"method": "r²SCAN", "program": "our DFT code", "energy_above_hull_meV_per_atom": 0, "magnetic_order": "none"}, "notes_on_the_results": {"notes": ["The supercell has 56 atoms, and its images lie 9.5 Å apart. In that cell, at one mean-value k-point, away from Γ, VASP relaxed two starting distortions with PBEsol, and then with r²SCAN the lowest that stayed localised. In r²SCAN, at that k-point, the undistorted cell's lowest empty orbital is 60% on O and 40% on Te, counting only what lies within spheres about the atoms, which would miss much of it if it is s-like. The electron's level is the energy of the lowest empty orbital of the distorted, neutral cell.", "The numbers below aren't settled, and the electron may not be trapped at all, since it is spread over many atoms, and bound only by the correction for the cell's size.", "The electron traps itself, and gains 0.19 eV over a free one at the conduction-band bottom. Its level lies 1.43 eV below that edge, and the distortion costs 1.24 eV of that. In this small cell the electron is on the verge of spreading out, so these numbers are for the lowest-energy structure in which it stayed localised. The true polaron may be a little wider, with a slightly different energy, and its level's depth is less certain than usual.", "22% of its orbital is on one Te, with 50% in all on six O nearby. The Te's 6 bonds to O, of 1.86 to 1.96 Å, lengthen by between 0.07 and 0.13 Å.", "These energies already include pydefect's correction for the cell's small size, mostly for the ions' polarisation beyond it. It lowers the electron's energy by 0.36 eV and deepens its level by 0.65 eV, but those parts depend on the supercell, and only the totals belong to the crystal. The correction uses a high-frequency permittivity of 3.7 to 4.8 by axis, and a static permittivity of 8.6 to 18.9 by axis.", "Hopping barrier: not settled, since at a hop's midpoint the carrier spreads too far for this cell to show whether it is still bound."]}, "run_times": {"this_property": ["Our DFT code, r²SCAN single point (14 atoms, 48 k-points): 6 s on 4 vCPUs (AMD EPYC).", "Our DFT code, r²SCAN DFPT Γ-point phonons, permittivity and Born charges with their ground state (14 atoms, 80 k-points, 80-point k-mesh for the density and further k-points of its own for the field's response): 26 s on 16 vCPUs (AMD EPYC).", "pydefect, finite-size charge corrections, 3 runs: 2 s each on 4 vCPUs (AMD EPYC), summing to 6 s."]}}